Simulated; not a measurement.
{"formula": "Sn(PF6)F", "space_group": "P1", "property": "doping limits", "method": {"name": "r²SCAN+rVV10 supercells of the charged native defects, at one k-point, corrected for their size, and set against HSE06's band edges", "program": "VASP 6.6.1, with our DFT code for the band edges and the permittivity, and pydefect 0.10.1 for the correction", "known_error": "Where two crystals' limits differed by 0.75 eV or more, the one with the lower value had reached the higher measured carrier density in 26 of 26 p-type pairs, mostly against three oxides, and 36 of 47 n-type ones, and in wide gaps the limits can be too hopeful by 0.7 eV or more."}, "notes": ["A limit is the Fermi level at which the first of these native defects costs nothing, and says nothing of whether a dopant dissolves or is shallow. The growth may be as rich in F as the element is at 0 K, and isn't limited by the hot gas.", "The remaining notes are on the crystal's structure and ground state.", "The gap of a halide in r²SCAN+rVV10 is typically 25 to 35% too narrow, by our tests."], "caution": "Some of these results are doubtful; see the notes after them.", "values": {"host_band_gap_eV": 6.24, "p_type_limit_above_valence_band_eV": 1.78, "n_type_limit_below_conduction_band_eV": null, "growth_for_these_limits": "the best for each doping", "are_only_lower_bounds": true}, "structure": {"cell": {"a": 4.697, "b": 6.998, "c": 7.218, "alpha": 105.32, "beta": 103.42, "gamma": 90.5}, "sites": [["Sn", "1a", 0, 0, 0], ["Sn", "1a", 0.3491, 0.6933, 0.597], ["P", "1a", 0.5954, 0.5394, 0.0864], ["P", "1a", 0.887, 0.158, 0.5167], ["F", "1a", 0.0279, 0.9495, 0.4279], ["F", "1a", 0.0847, 0.1621, 0.7375], ["F", "1a", 0.1533, 0.2774, 0.4795], ["F", "1a", 0.3365, 0.4197, 0.1269], ["F", "1a", 0.3923, 0.5331, 0.8649], ["F", "1a", 0.4656, 0.7466, 0.1751], ["F", "1a", 0.5396, 0.9243, 0.868], ["F", "1a", 0.627, 0.0338, 0.5547], ["F", "1a", 0.6955, 0.1438, 0.2962], ["F", "1a", 0.7233, 0.3342, 0.9894], ["F", "1a", 0.7583, 0.3624, 0.6064], ["F", "1a", 0.8007, 0.5497, 0.301], ["F", "1a", 0.8573, 0.6612, 0.0399], ["F", "1a", 0.986, 0.7701, 0.7274]], "relaxed_in": "r²SCAN+rVV10", "starting_structure": "a guess, made by putting other elements into another crystal's structure, and relaxing or resizing it with learned potentials"}, "ground_state": {"method": "r²SCAN+rVV10", "program": "our DFT code", "energy_above_hull_meV_per_atom": 0, "magnetic_order": "none"}, "notes_on_the_results": {"notes": ["The limits are from vacancies of Sn, P and F; the vacancy of a whole PF₆ ion; interstitial Sn, P and F; the antisites F on P, F on Sn, P on F, P on Sn, Sn on F and Sn on P. Of the sites of F, only three were calculated. Net charges are in brackets, with any spin. With its electrons paired, each is taken at its usual charges, or, if it has none, at growing charges of both signs, up to one that is too great for it, and beyond 4 only as far as its ions' full charges lead. Unpaired electrons are tried where one of those states has a level for them. A listed state needn't be the defect's stable one anywhere in the gap, and at a high charge may include carriers that the host traps beside it. No molecular ion was calculated as an interstitial. The supercell has 90 atoms, and its images lie 10.4 Å apart. There, at one mean-value k-point, away from Γ, VASP relaxed 153 defect structures with PBEsol, and then, with r²SCAN+rVV10, each defect's best at each charge that it held. A relaxation stops, often at its first step in the second functional, once it is predicted to gain under 4 meV more in the first or 8 meV in the second, and that gain is counted. One that runs out of steps may have up to 50 meV left. The size correction (after Kumagai and Oba) uses a static permittivity of 10.9 to 17.9 by axis.", "Aligned by the mean electrostatic potential, HSE06's valence-band top lies 0.47 eV below r²SCAN+rVV10's, and its conduction-band bottom 0.40 eV above r²SCAN+rVV10's, whose gap is 5.38 eV with the supercell's settings. These values leave out spin–orbit coupling, which narrows the ground state's gap by 0.05 eV. The chemical potentials are bounded by the crystal's competing phases, calculated in our DFT code with r²SCAN+rVV10 at 0 K. Any lower form of its own formula is ignored.", "p-type limit: 1.78 eV, counted from the valence-band top into the gap. With the Fermi level there, the F vacancy (+) costs nothing. This is in the growth that favours p-type doping most, with chemical potentials, counted from the elements at 0 K, of −1.96 eV for Sn, −2.59 eV for P and −2.87 eV for F, in equilibrium with solid PF₅ from the Materials Project and solid SnF₃ (structure by analogy). The limit depends on how stable solid SnF₃ really is, for which only a predicted structure was used.", "In that growth, with the Fermi level at the valence-band top, the formation energies, in the order in which the donors would pin it, are −1.78 eV for the F vacancy (+), −4.13 eV for Sn on F (3+), −1.31 eV for the PF₆ vacancy (+), −4.52 eV for interstitial Sn (4+), −3.07 eV for interstitial Sn (3+, spin 1/2), −1.97 eV for interstitial Sn (2+), −3.58 eV for P on F (4+), −0.70 eV for interstitial F (+), −1.34 eV for interstitial F (2+, spin 1/2), −1.96 eV for P on F (3+, spin 1/2), −2.69 eV for interstitial P (5+), −1.91 eV for interstitial P (4+, spin 1/2), −0.90 eV for Sn on F (2+, spin 1/2), 0.50 eV for P on F (2+), 5.17 eV for F on P (3+, spin 1/2), 2.06 eV for Sn on F (+), 6.22 eV for F on P (2+), 3.84 eV for P on F (+, spin 1/2) and 7.18 eV for F on P (+, spin 1/2). For a lower form of interstitial P (5+), interstitial Sn (+), a lower form of F on P (2+), F on P (4+), F on Sn (+), F on Sn (3+), P on F (6+) and P on Sn (3+) there is only a rough estimate from PBEsol, by which each would pin the Fermi level later. Around the F vacancy (+), its 2 nearest Sn (at first 2.15 to 2.18 Å away) move by 0.4 to 0.7 Å outwards.", "n-type limit: not settled, since a calculation gave no energy for the F vacancy (−), which might pin first. The structures that did settle put it at 2.51 eV or more, counted from the conduction-band bottom into the gap. With the Fermi level at that value, the Sn vacancy (2−) and Sn on P (−) cost nothing. This is with chemical potentials, counted from the elements at 0 K, of −0.42 eV for Sn, 0.00 eV for P and −3.46 eV for F, in equilibrium with elemental P.", "In that growth, with the Fermi level at the conduction-band bottom, the formation energies, in the order in which the acceptors would pin it, are −5.03 eV for the Sn vacancy (2−), −2.51 eV for Sn on P (−), −6.43 eV for Sn on P (3−), −5.75 eV for F on Sn (3−), −3.82 eV for Sn on P (2−, spin 1/2), −9.52 eV for the P vacancy (5−), −6.36 eV for the P vacancy (4−, spin 1/2), −2.67 eV for F on Sn (2−, spin 1/2), −4.66 eV for P on F (4−), −5.42 eV for F on P (5−, spin 1/2), −1.05 eV for interstitial F (−), −2.04 eV for P on F (2−), −2.67 eV for P on F (3−, spin 1/2), −1.37 eV for Sn on F (3−), −1.51 eV for F on P (4−), 0.06 eV for Sn on F (2−, spin 1/2), 0.37 eV for F on Sn (−), 0.47 eV for P on F (−, spin 1/2), 2.09 eV for F on P (3−, spin 1/2) and 1.24 eV for Sn on F (−). For F on P (2−), a lower form of F on P (4−), F on P (6−) and Sn on F (4−) there is only a rough estimate from PBEsol, by which each would pin the Fermi level later. Around the Sn vacancy (2−), its 4 nearest F (at first 2.15 to 2.56 Å away) move by 0.1 to 0.3 Å outwards.", "HSE06 often falls short in a gap this wide. DD-RSH-CAM, a hybrid whose exact exchange follows the crystal's screening in r²SCAN, puts the band edges 8.4 eV apart, by our DFT code and without spin–orbit coupling. With its edges in place of HSE06's, the same defects would give a p-type limit of 3.13 eV. That can't be trusted across so large a difference, but the limits from HSE06 are probably too hopeful.", "The PF₆ vacancy (2+) is left out, since it doesn't hold that charge here, and takes electrons from the valence band or from distant atoms. Whether a defect holds a charge was tested only in PBEsol or r²SCAN, so a state that is left out might be held with the Fermi level between r²SCAN's band edge and HSE06's. One of the runs for each of F on Sn (+), F on P (2−), F on P (4−), F on Sn (−) and F on Sn (3−) gave no usable energy, so a cheaper form may have been missed."]}, "run_times": {"this_property": ["Our DFT code, r²SCAN single point (18 atoms, 45 k-points): 16 s on 4 vCPUs (AMD EPYC).", "Our DFT code, r²SCAN single point (18 atoms, 200 k-points): 14 s on 16 vCPUs (AMD EPYC).", "Our DFT code, r²SCAN single point with band energies, 3 runs (18 atoms, 45 k-points): from 6 s (bands at 30 k-points) to 20 s (bands at 170 k-points) on 16 vCPUs, summing to 37 s.", "Our DFT code, HSE06 single point with band energies (18 atoms, 36 k-points, bands at 2 k-points): 2.1 min on 16 vCPUs (Intel Xeon).", "Our DFT code, r²SCAN single point with band energies (18 atoms, 96 k-points, bands at 4 k-points): 6 s on 16 vCPUs (AMD EPYC).", "Our DFT code, r²SCAN DFPT Γ-point phonons, permittivity and Born charges with their ground state (18 atoms, 45 k-points, further k-points of its own for the field's response): 96 s on 16 vCPUs (Intel Xeon).", "pydefect, finite-size charge corrections, 186 runs: 2 to 4 s each on 4 vCPUs, summing to 8.2 min.", "Our DFT code, r²SCAN DFPT permittivity and Born charges with their ground state (18 atoms, 45 k-points, further k-points of its own for the field's response): 22 s on 16 vCPUs (AMD EPYC).", "Our DFT code, RPA@r²SCAN dielectric matrix at one q-point with its ground state (18 atoms, 2 k-points, 926 empty bands, 150 eV screening cutoff): 21 s on 16 vCPUs (Intel Xeon).", "Our DFT code, DD-RSH-CAM single point (18 atoms, 36 k-points): 1.9 min on 16 vCPUs (Intel Xeon).", "Our DFT code, DD-RSH-CAM's screened stand-in single point with band energies (18 atoms, 36 k-points, bands at 2 k-points): 68 s on 16 vCPUs (AMD EPYC).", "Its runs, timed or not, include those on the perfect crystal, and any on an element, but not those behind its hull of competing phases."]}}